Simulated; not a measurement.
{"formula": "Ti2AlO", "space_group": "P6_3/mmc", "property": "dilute substitutional solute", "of": {"solute": "Ge"}, "method": {"name": "r²SCAN supercell, relaxed in a fixed cell and corrected for its strain", "program": "dft", "known_error": "In pure non-magnetic metals, plain r²SCAN missed 22 measured heats of solution by 0.13 eV on average and up to 0.5, 32 changes of volume by 0.6 Å³ and up to 3.8, with transition metals' the worst, and 18 bindings with a vacancy by 0.07 eV and up to 0.2, and all three heats at saturation were 0.3 to 0.7 eV too high; no compound was checked."}, "notes": ["One atom of Ge took the place of one of Al or Ti or O in a supercell of 96 atoms that repeats every 10.0 Å, and the atoms were relaxed in the fixed cell. Each of three unlike sites was calculated."], "structure": {"cell": {"a": 2.892, "c": 14.132}, "sites": [["Ti", "4f", "1/3", "2/3", 0.5937], ["Al", "2c", "1/3", "2/3", 0.25], ["O", "2a", 0, 0, 0]], "relaxed_in": "r²SCAN", "starting_structure": "a calculated one, made by putting other elements into a structure from the Materials Project or the Crystallography Open Database and relaxing it with the learned potential PET-OMat"}, "values": {"replaces": "Al", "heat_of_solution_from_its_element_eV": -0.88, "chemical_potential_of_the_replaced_atom_for_that_heat_from_its_element_eV": -0.72, "heat_of_solution_at_saturation_eV": 0.53, "change_of_volume_Å3_per_solute_atom": -1.7}, "ground_state": {"method": "r²SCAN", "program": "dft", "energy_above_hull_meV_per_atom": 64, "magnetic_order": "none"}, "notes_on_the_results": {"notes": ["Its heat of solution on Al is −0.88 eV, counted from Ge (space group Fd-3m), so dissolving it gives off heat. By these energies the host lies above a mixture of other phases, and so can't grow in equilibrium. The conditions that those would set stand in for its growth, and of them the one that favours the solute most is taken, with a chemical potential, counted from the element at 0 K, of −0.72 eV for Al, in equilibrium with solid TiO from the Materials Project, solid Ti₃Al₂O from Alexandria and solid Ti₂O from the Materials Project. The heat would be 1.21 eV on Ti and 2.62 eV on O, in the growth that favours each. So those differences needn't be site preferences. The Ge prefers the site of Al to that of Ti by 2.23 eV where the host is grown poorest in Al or O, and the site of Al to that of Ti by 1.94 eV where it is poorest in Ti. At saturation the heat on Al is 0.53 eV, with chemical potentials, counted from the elements at 0 K, of −1.26 eV for Ge and −0.57 eV for Al, in equilibrium with solid TiO from the Materials Project, solid Ti₃Al₂O from Alexandria, solid Al₂O₃ from the Materials Project and solid Ti₅Ge₃O (structure by analogy). That heat depends on how stable solid Ti₃Al₂O and solid Ti₅Ge₃O really are, for which only a predicted structure was used. The higher the heat at saturation, the less dissolves. The host lies 64 meV per atom above its competing phases of other formulas, and is taken as level with them for the chemical potentials, which is a convention: setting them by the host and some of those phases could move a heat by many times that much.", "With the Ge on Al, relaxing moves the nearest atoms: 6 Ti by 0.04 Å inwards; 6 Al by 0.04 Å outwards. The Ge stays on the site, and as nearest neighbours has 6 Ti at 2.73 Å and 6 Al at 2.93 Å. By the cell's stress and the host's bulk modulus, each atom of Ge would shrink the crystal by 1.7 Å³, or 13% of a mean atom's volume. This state has no moments, and no run started with one on the solute.", "On Ti the Ge would change the volume by +4.4 Å³, ends 0.71 Å off the site, and has 3 Al at 2.50 Å, 3 O at 2.83 Å and 6 Ti at 2.92 Å. On O it would change the volume by +19.6 Å³, and has 6 Ti at 2.32 Å.", "No site between the atoms was calculated. Each cell was relaxed again after the Ge had been pushed 0.3 Å off its place, so that no symmetry could hold it. That gained no more than 0.02 eV. A lower form may still have been missed. Zero-point motion and the entropy of vibrations are left out."]}, "run_times": {"this_property": ["Choice of a supercell: 2 s on 16 vCPUs (Intel Xeon).", "r²SCAN single point, 3 runs (8 atoms, 1,728 k-points): 15 to 36 s each on 4 vCPUs (Intel Xeon), summing to 87 s.", "r²SCAN single point, 6 runs (96 atoms): from 48 s (144 k-points) to 4.0 min (18 k-points, spin-polarised) on 16 vCPUs, summing to 13 min.", "r²SCAN relaxation in a fixed cell, 9 runs (96 atoms, 18 k-points): from 20 s (4 steps) to 2.0 min (5 steps) on 16 vCPUs, summing to 8.9 min.", "Together these used 6.0 vCPU-hours.", "Its runs, timed or not, include those on the perfect crystal, but not any shared ones behind its elements' energies and its competing phases."]}}